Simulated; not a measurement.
{"formula": "NbAuZnAl", "space_group": "Pmmm", "property": "orbital make-up of the electronic states", "method": {"name": "r²SCAN, with Löwdin's projections of the states", "program": "our DFT code", "known_error": "In our tests on 61 crystals, our DFT code and VASP agreed within 0.05 eV on a centre and 1 point on a share nine times in ten, but another choice of orbitals often changes a share by 10 to 60% of itself, and typically moves a centre by 0.1 eV, or by 0.3 for an early metal's d and 0.7 for a metal's p."}, "notes": ["Our DFT code projects the states on free atoms' orbitals, made orthogonal by Löwdin's method, and our own script averages over energy, so counts and shares are approximate.", "A shell's centre is the mean energy of the middle 80% of its filled states, over all its element's atoms, and its marks are the means around their 10% and 90% points. Its count includes its share of the bonds, so a formally empty shell has one too.", "In our tests against measurement (in arXiv:1505.05245 and arXiv:2007.11150), r²SCAN put the d states of Zn and Cd 1.6 to 3.2 eV too high.", "Energies are from the Fermi level, and states are counted down to −12 eV, or −17 for Nb 4d, Zn 3d and Al 3p. A shell may have gaps between its marks, so its centre is a mean and needn't be a level. Weight in a distant band can pull a mark far out, and the centre too.", "Densities of states are of both spins, and are converged to about 5%, except beside narrow peaks and in dips. Those at the Fermi level are averaged over about 0.1 eV, so beside a steep edge they take in its tail.", "The rest of the states lies in shells that aren't named, such as most elements' outer s, or in no orbital, as between the atoms. Most metals' empty p shells aren't projected on, so their neighbours' counts and shares take in part of that weight.", "These states are calculated without spin–orbit coupling, which would split Au 5d."], "structure": {"cell": {"a": 3.795, "b": 4.071, "c": 4.132}, "sites": [["Nb", "1a", 0, 0, 0], ["Au", "1g", 0, 0.5, 0.5], ["Zn", "1d", 0.5, 0, 0.5], ["Al", "1f", 0.5, 0.5, 0]], "relaxed_in": "r²SCAN", "starting_structure": "a calculated one from the Alexandria database"}, "values": {"filled_shells": {"Nb 4d": {"electrons_per_atom": 4.8, "centre_eV": -2.02, "lower_mark_eV": -6.1, "upper_mark_eV": -0.3}, "Au 5d": {"electrons_per_atom": 9.6, "centre_eV": -5.25, "lower_mark_eV": -6.6, "upper_mark_eV": -3.2}, "Zn 3d": {"electrons_per_atom": 9.9, "centre_eV": -7.37, "lower_mark_eV": -7.7, "upper_mark_eV": -6.5}, "Al 3p": {"electrons_per_atom": 2.4, "centre_eV": -3.62, "lower_mark_eV": -7.4, "upper_mark_eV": -1.0}}, "states_at_the_fermi_level_per_eV_per_atom": 0.47, "mean_states_per_eV_per_atom_in_ranges_from_the_fermi_level": {"−1.5 to 0 eV": 0.63, "−0.3 to 0 eV": 0.49, "0 to 0.3 eV": 0.38, "0 to 1.5 eV": 0.42}, "shares_at_the_fermi_level_percent": {"Nb 4d": 73, "Au 5d": 11, "Al 3p": 6, "Zn 3d": 1, "the rest": 9}, "states_at_the_fermi_level_per_eV_per_atom_of_its_element": {"Nb 4d": 1.37, "Au 5d": 0.21, "Zn 3d": 0.013, "Al 3p": 0.12}}, "ground_state": {"method": "r²SCAN", "program": "our DFT code", "energy_above_hull_meV_per_atom": 58, "magnetic_order": "none"}, "notes_on_the_results": {"notes": ["Within 1.5 eV of the Fermi level the density of states, per eV and atom and averaged over about 0.1 eV, is highest (0.94) at −1.40 eV. It stays above half of that from −2.18 to +0.03 eV, which reaches beyond those 1.5 eV. Within 1.5 eV of the Fermi level it is lowest (0.23) at +0.80 eV."]}, "run_times": {"this_property": ["Our DFT code, r²SCAN single point with density of states (4 atoms, 9×9×9 k-mesh, 4,352-point k-mesh for the density of states): 28 s on 4 vCPUs (AMD EPYC)."]}}